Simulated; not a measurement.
{"material": "amorphous SiO₂/largely crystalline HfO₂ with an oxide layer of 75% Gd and 25% Lu", "family": "dipole layers between amorphous silica and largely crystalline hafnia", "design": {"dopant": "Gd", "codopant": "Lu", "share": 25}, "added_cations_1e14_per_cm2": {"Gd": 5.44, "Lu": 1.81}, "method": "Learned potentials made this structure. NEP89 quenched the two films, and PET-MAD relaxed them, and then, with every mass set to 25 u, melted the middle of the stack at 5000 K, held it at 3200 K for 4.5 ps, cooled it to 1400 K in 9 ps and then to 100 K, and relaxed it. r²SCAN in VASP at 420 eV (PAW, Γ point, dipole correction) then relaxed it for up to 12 steps, towards 0.12 eV/Å. Atoms tagged 0 stayed where the potentials put them, and those tagged 2 moved as one body. A threshold shift is the vacuum step of a blank, which is the same stack with a layer of HfO₂, less this stack's. The learned potential is poor for open 4f shells, so it melted Y in place of Gd, and only the DFT relaxation tells the two apart. There Gd is trivalent, with its 4f electrons held in the core, so their levels are left out of the gap. Our DFT code has no PAW file of Eu, Gd or Yb with 4f in the core, so VASP calculated these cells. The undoped ones are our DFT code's.", "check_against_measurements": "This method missed its check: for six elements, differences between mean shifts were 0.32 V off, where 0.25 was allowed and predicting no change gives 0.44. That supports a large change's direction, and not its size. The other quantities are unchecked. Measured with Gd alone, in other stacks: about −0.35 V from a cap of unknown dose, though +0.11 V without the gate's silicon overlayer (Caraveo-Frescas et al., Applied Physics Letters, 2012). No measured shift was compared for Lu.", "limits": "There is no silicon channel, gate metal or fixed charge, and the layer was put at the interface by hand. The potentials have no explicit long-range electrostatics. PET-MAD's energies favour large dipoles more than r²SCAN's do, so it probably exaggerates differences between layers. The slab's free faces can set its gap. The melt's height is fixed by an assumed volume for each oxide, which the added thickness mostly repeats.", "note": "This is one small glass. Its step scatters from glass to glass by 0.6 to 1.2 V, depending on the layer, so only the mean of many is a prediction. A state's shares are of its weight inside VASP's PAW spheres, and another division would give other shares.", "zero_of_the_shifts": "The blank only adds HfO₂ to HfO₂, which should shift nothing, yet its vacuum step lies 0.26 ± 0.05 V from that of the stack with no layer, for an unknown cause. So the zero of these shifts is unsure by about that much, and those from the blank were mostly more negative than the measured ones.", "threshold_shift_of_all_cells_V": {"mean": -0.464, "standard_error": 0.085, "cells": 128, "mean_from_the_stack_with_no_layer": -0.2}, "r2SCAN": {"vacuum_step_hafnia_less_silica_eV": -0.903, "slab_gap_eV": 4.039, "highest_filled_state_shares": {"O": 0.95, "Si": 0.0, "Hf": 0.05, "Gd": 0.0, "Lu": 0.0}, "lowest_empty_state_shares": {"O": 0.26, "Si": 0.02, "Hf": 0.41, "Gd": 0.25, "Lu": 0.05}, "threshold_shift_V": -0.519, "largest_force_left_eV_per_angstrom": 0.193, "dopants": {"Gd": {"effective_coordination_number": 5.61, "oxygen_bond_angstrom": 2.316, "share_of_its_oxygens_on_Si": 0.18, "share_of_its_oxygens_on_Hf": 0.82}, "Lu": {"effective_coordination_number": 4.97, "oxygen_bond_angstrom": 2.16, "share_of_its_oxygens_on_Si": 0.64, "share_of_its_oxygens_on_Hf": 0.64}}, "Si_O_Si_bridges": 40, "oxygens_on_one_Si": 16, "O_O_bonds": 0}, "structure_from_the_learned_potentials": {"cell_angstrom": [10.5, 10.5, 29.0], "elements": "O O Si O O O O O O Si Si O Si Si Si O O O Si O O O Si O O O Si Si O O Si O O O Si O Si O O Si O O O O O Si O Si O Si Si O O Si Si Si O O O O O Si O O O O Si Si O O O O Hf Hf O Hf O O Hf O Hf O O Hf Hf O Hf O Hf O O O O O O Hf O O O O O Hf O Hf O O Hf Hf O O Hf O O O O O O O O O Hf O O O O Hf O O Hf Hf Hf O O Hf O Hf Hf O O O O O Hf O Gd O O O O O O Gd O Gd O Lu Gd Gd O Gd O O Lu O", "tags": "10000100011111010100010000011110100100011101110110011100100100010010101011121212111122212122221111112211112121212221212212112212111122222222112211111111111111111111", "positions_angstrom": [[5.26, 4.356, 10.011], [2.27, 1.735, 8.231], [4.449, 5.534, 6.033], [8.019, 7.15, 5.041], [8.524, 3.012, 6.265], [0.712, 4.487, 10.265], [5.318, 6.712, 5.292], [0.569, 9.319, 8.481], [6.514, 10.289, 7.531], [3.139, 0.845, 9.282], [0.899, 7.349, 12.381], [5.716, 8.74, 9.529], [8.796, 2.365, 12.485], [3.212, 0.503, 12.039], [6.81, 8.898, 8.348], [8.74, 3.732, 13.41], [5.598, 1.404, 5.668], [8.322, 9.039, 8.973], [6.651, 0.181, 5.933], [6.735, 7.722, 7.238], [9.37, 0.597, 7.684], [4.543, 1.33, 12.585], [8.494, 4.187, 7.378], [1.124, 5.967, 8.156], [9.398, 8.479, 6.732], [2.342, 7.92, 7.01], [1.857, 1.486, 6.643], [9.684, 3.963, 10.016], [4.739, 0.812, 9.701], [6.651, 9.062, 16.529], [6.103, 0.819, 12.681], [7.057, 4.287, 8.078], [4.693, 6.29, 11.792], [2.818, 5.676, 5.939], [5.484, 4.293, 8.423], [3.284, 4.069, 11.873], [4.62, 2.615, 6.166], [8.17, 0.663, 5.496], [8.886, 5.684, 6.962], [7.371, 8.519, 17.896], [3.799, 10.398, 15.557], [5.324, 7.708, 14.052], [1.88, 10.378, 6.411], [2.222, 7.171, 13.34], [9.344, 2.681, 10.983], [1.472, 5.836, 9.739], [4.791, 5.529, 7.628], [4.086, 5.055, 10.904], [6.411, 10.282, 11.482], [1.972, 9.331, 7.644], [1.638, 6.504, 6.69], [9.237, 9.706, 15.307], [7.114, 2.104, 12.524], [5.192, 6.254, 13.346], [9.27, 1.555, 6.361], [6.573, 7.714, 5.619], [8.706, 5.151, 10.572], [0.367, 1.914, 6.084], [4.869, 4.063, 5.433], [6.423, 0.186, 14.122], [4.868, 2.918, 7.767], [9.285, 6.987, 6.079], [3.149, 9.836, 8.636], [7.213, 2.432, 16.258], [9.59, 3.572, 8.406], [6.321, 9.27, 5.146], [5.171, 9.918, 10.482], [9.541, 9.507, 7.988], [2.429, 1.085, 10.737], [3.066, 2.214, 5.846], [3.064, 5.677, 9.813], [0.346, 6.641, 5.688], [5.459, 3.836, 20.035], [7.255, 4.004, 17.427], [1.576, 0.071, 18.156], [3.171, 0.676, 22.422], [6.149, 5.728, 20.174], [8.42, 9.768, 21.943], [4.981, 9.935, 19.81], [6.669, 7.363, 23.957], [8.527, 0.98, 19.399], [4.698, 0.727, 18.287], [9.553, 1.377, 17.685], [10.038, 6.316, 18.261], [10.17, 5.924, 22.433], [3.166, 4.549, 23.907], [8.424, 3.259, 23.53], [6.274, 4.872, 15.933], [4.922, 8.51, 23.528], [1.098, 7.068, 10.758], [1.422, 7.04, 22.141], [4.919, 1.794, 22.137], [4.921, 7.042, 22.139], [3.168, 9.8, 23.89], [4.059, 5.471, 14.269], [0.232, 10.218, 14.014], [1.957, 3.627, 14.935], [10.138, 0.478, 20.318], [8.164, 7.117, 17.801], [2.822, 2.512, 16.994], [10.169, 7.362, 23.956], [3.17, 5.923, 22.433], [3.163, 0.347, 20.356], [1.677, 4.528, 19.797], [3.498, 3.213, 19.86], [0.259, 8.21, 18.166], [6.67, 5.926, 22.43], [2.78, 1.616, 18.777], [10.174, 2.109, 23.95], [1.069, 2.784, 19.046], [8.42, 8.513, 23.528], [6.552, 5.312, 13.233], [8.425, 4.518, 21.95], [1.424, 1.793, 22.131], [1.416, 9.765, 21.943], [7.129, 2.917, 19.225], [6.673, 9.805, 23.9], [10.458, 5.793, 20.119], [4.926, 9.766, 21.944], [10.175, 4.552, 23.908], [10.461, 10.024, 16.994], [3.17, 2.106, 23.957], [5.177, 4.571, 18.196], [3.222, 5.831, 20.177], [4.916, 4.516, 21.951], [4.92, 3.259, 23.532], [9.178, 4.579, 17.352], [6.671, 4.552, 23.901], [4.62, 6.74, 18.948], [2.807, 1.63, 15.105], [8.552, 5.647, 12.491], [1.249, 5.198, 17.879], [8.419, 7.042, 22.139], [10.172, 0.674, 22.424], [6.67, 2.112, 23.953], [1.421, 8.509, 23.528], [6.67, 0.677, 22.425], [3.173, 7.36, 23.959], [10.17, 9.803, 23.898], [8.422, 1.793, 22.137], [6.683, 0.453, 20.283], [8.404, 9.72, 18.335], [1.423, 3.258, 23.529], [1.421, 4.514, 21.948], [3.977, 4.564, 16.288], [8.197, 7.453, 12.966], [3.898, 9.595, 11.497], [0.08, 5.96, 12.853], [6.094, 8.35, 18.946], [0.26, 8.793, 12.637], [1.244, 9.086, 15.517], [0.393, 3.053, 16.934], [9.574, 1.133, 13.117], [1.516, 9.187, 19.819], [3.596, 8.397, 19.513], [2.124, 4.924, 13.335], [7.362, 8.71, 14.422], [5.715, 0.69, 16.276], [4.696, 2.554, 15.131], [3.256, 8.213, 15.256], [2.194, 0.531, 13.306], [0.81, 1.136, 15.624], [6.553, 3.468, 14.407], [3.895, 6.79, 17.047]]}, "structure_after_r2SCAN": {"cell_angstrom": [10.5, 10.5, 29.0], "elements": "O O Si O O O O O O Si Si O Si Si Si O O O Si O O O Si O O O Si Si O O Si O O O Si O Si O O Si O O O O O Si O Si O Si Si O O Si Si Si O O O O O Si O O O O Si Si O O O O Hf Hf O Hf O O Hf O Hf O O Hf Hf O Hf O Hf O O O O O O Hf O O O O O Hf O Hf O O Hf Hf O O Hf O O O O O O O O O Hf O O O O Hf O O Hf Hf Hf O O Hf O Hf Hf O O O O O Hf O Gd O O O O O O Gd O Gd O Lu Gd Gd O Gd O O Lu O", "tags": "10000100011111010100010000011110100100011101110110011100100100010010101011121212111122212122221111112211112121212221212212112212111122222222112211111111111111111111", "positions_angstrom": [[5.279, 4.324, 10.01], [2.27, 1.735, 8.231], [4.449, 5.534, 6.033], [8.019, 7.15, 5.041], [8.524, 3.012, 6.265], [0.783, 4.462, 10.233], [5.318, 6.712, 5.292], [0.569, 9.319, 8.481], [6.514, 10.289, 7.531], [3.175, 0.852, 9.264], [1.004, 7.346, 12.387], [5.717, 8.714, 9.516], [8.912, 2.353, 12.457], [3.312, 0.523, 12.011], [6.81, 8.898, 8.348], [8.857, 3.724, 13.372], [5.598, 1.404, 5.668], [8.322, 9.038, 8.97], [6.651, 0.181, 5.933], [6.735, 7.722, 7.238], [9.37, 0.597, 7.684], [4.653, 1.335, 12.56], [8.494, 4.187, 7.378], [1.124, 5.967, 8.156], [9.398, 8.479, 6.732], [2.342, 7.92, 7.01], [1.857, 1.486, 6.643], [9.755, 3.95, 9.997], [4.782, 0.798, 9.658], [6.845, 8.965, 16.482], [6.222, 0.834, 12.627], [7.057, 4.287, 8.078], [4.758, 6.28, 11.746], [2.818, 5.676, 5.939], [5.484, 4.293, 8.423], [3.294, 4.09, 11.855], [4.62, 2.615, 6.166], [8.17, 0.663, 5.496], [8.886, 5.684, 6.962], [7.616, 8.399, 17.816], [4.021, 10.39, 15.495], [5.476, 7.706, 13.956], [1.88, 10.378, 6.411], [2.334, 7.15, 13.33], [9.455, 2.658, 10.955], [1.523, 5.826, 9.729], [4.791, 5.529, 7.628], [4.116, 5.055, 10.882], [6.484, 10.292, 11.421], [1.972, 9.331, 7.644], [1.638, 6.504, 6.69], [9.427, 9.684, 15.261], [7.231, 2.112, 12.454], [5.311, 6.245, 13.28], [9.27, 1.555, 6.361], [6.573, 7.714, 5.619], [8.787, 5.145, 10.542], [0.367, 1.914, 6.084], [4.869, 4.063, 5.433], [6.593, 0.193, 14.049], [4.868, 2.918, 7.767], [9.285, 6.987, 6.079], [3.149, 9.836, 8.636], [7.458, 2.468, 16.141], [9.59, 3.572, 8.406], [6.321, 9.27, 5.146], [5.22, 9.916, 10.458], [9.541, 9.507, 7.988], [2.51, 1.124, 10.731], [3.066, 2.214, 5.846], [3.117, 5.673, 9.767], [0.346, 6.641, 5.688], [5.71, 3.69, 19.922], [7.478, 4.004, 17.348], [1.815, -0.063, 18.058], [3.462, 0.499, 22.304], [6.442, 5.57, 20.081], [8.712, 9.591, 21.825], [5.241, 9.811, 19.719], [6.96, 7.186, 23.838], [8.797, 0.848, 19.332], [4.926, 0.608, 18.223], [9.781, 1.244, 17.625], [10.294, 6.186, 18.181], [10.461, 5.747, 22.315], [3.458, 4.373, 23.789], [8.715, 3.082, 23.411], [6.492, 4.88, 15.867], [5.213, 8.334, 23.409], [1.175, 7.044, 10.764], [1.713, 6.863, 22.023], [5.21, 1.618, 22.018], [5.212, 6.865, 22.02], [3.459, 9.623, 23.772], [4.197, 5.459, 14.225], [0.392, 10.242, 13.984], [2.134, 3.573, 14.906], [10.418, 0.313, 20.212], [8.408, 6.992, 17.693], [3.047, 2.401, 16.932], [10.46, 7.185, 23.838], [3.462, 5.746, 22.315], [3.426, 0.211, 20.256], [1.949, 4.391, 19.704], [3.754, 3.089, 19.724], [0.477, 8.072, 18.048], [6.961, 5.749, 22.312], [2.999, 1.476, 18.697], [10.465, 1.932, 23.832], [1.312, 2.657, 18.986], [8.712, 8.337, 23.41], [6.673, 5.308, 13.156], [8.717, 4.341, 21.832], [1.716, 1.617, 22.013], [1.707, 9.588, 21.825], [7.359, 2.807, 19.078], [6.964, 9.629, 23.781], [10.727, 5.668, 20.029], [5.217, 9.59, 21.826], [10.466, 4.375, 23.789], [10.68, 9.898, 16.938], [3.462, 1.929, 23.838], [5.43, 4.488, 18.118], [3.506, 5.678, 20.09], [5.207, 4.339, 21.832], [5.211, 3.082, 23.413], [9.415, 4.507, 17.281], [6.962, 4.376, 23.783], [4.91, 6.625, 18.907], [3.038, 1.594, 15.041], [8.667, 5.64, 12.443], [1.517, 5.086, 17.802], [8.71, 6.866, 22.021], [10.464, 0.498, 22.305], [6.962, 1.935, 23.834], [1.712, 8.332, 23.409], [6.962, 0.5, 22.306], [3.464, 7.183, 23.841], [10.461, 9.627, 23.78], [8.713, 1.617, 22.018], [6.95, 0.323, 20.179], [8.649, 9.594, 18.258], [1.714, 3.081, 23.411], [1.712, 4.337, 21.83], [4.126, 4.518, 16.267], [8.334, 7.448, 12.831], [3.962, 9.601, 11.481], [0.178, 5.96, 12.875], [6.367, 8.222, 18.896], [0.393, 8.806, 12.621], [1.416, 9.034, 15.447], [0.603, 2.95, 16.856], [9.685, 1.12, 13.096], [1.781, 8.995, 19.713], [3.89, 8.261, 19.465], [2.231, 4.938, 13.37], [7.542, 8.707, 14.334], [5.983, 0.685, 16.252], [4.907, 2.537, 15.082], [3.464, 8.201, 15.237], [2.322, 0.526, 13.283], [1.038, 1.065, 15.549], [6.711, 3.49, 14.363], [4.123, 6.721, 17.038]]}, "run_times": ["melt and quench of 2 cells with the learned potential PET-MAD, 64 runs (164 atoms): 1,991 to 5,593 s each on 4 vCPUs (AMD EPYC, Intel Xeon).", "r²SCAN relaxation in VASP, 128 runs (164 atoms): 2,190 to 6,919 s each on 16 vCPUs (AMD EPYC, Intel Xeon).", "a step, with no result as it stopped with an error, 8 runs: 3,705 to 4,633 s each on 16 vCPUs (AMD EPYC, Intel Xeon)."]}